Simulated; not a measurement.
{"formula": "Rb3CoCl5", "space_group": "I4/mcm", "property": "magnetic ordering temperature, exchange couplings and magnons", "method": {"name": "r²SCAN+U+rVV10 (U = 2.3 eV on Co) fit to collinear orders' energies, with a classical Monte Carlo", "program": "The DFT code and UppASD 6.0.2", "known_error": "On oxides and fluorides with a U it was mostly too low, and came within a quarter of the measured ordering temperature for 7 of 9 in our first test but only 1 of 11 in a second, where it gave 0.1 to 2 times the measured one, and it was far too high for a ferromagnetic iodide."}, "notes": ["These values belong to the calculated collinear order, which may well not be the real one, and another order would have others.", "The couplings are from the energies of collinear orders, with the relaxed crystal held. 11 runs were made, in cells of up to 36 atoms. The k-meshes have 8 to 16 points.", "The magnons are from linear spin-wave theory without anisotropy.", "The Curie–Weiss temperature is much rougher than an ordering temperature, and can have the wrong sign where couplings compete.", "A coupling's neighbours are the number of such pairs that an atom of its first site has, on average.", "With the same couplings, quantum spins S would have mean-field and Curie–Weiss temperatures (S + 1)/S times as large as these classical ones.", "With a U the couplings and magnons may still be too strong. Classical spins order too low, which can hide that in the temperature.", "The remaining notes are on the crystal's structure and ground state.", "In our tests on five chlorides and bromides, the gap in r²SCAN with a U was up to 1.5 eV too narrow.", "r²SCAN+U+rVV10 can choose the wrong magnetic order, or give one to a crystal that really has none."], "caution": "The crystal's structure or ground state is in some doubt; see the notes after the results.", "structure": {"cell": {"a": 8.633, "c": 14.162}, "sites": [["Rb", "4a", 0, 0, 0.25], ["Rb", "8h", 0.1586, 0.6586, 0], ["Co", "4b", 0, 0.5, 0.25], ["Cl", "4c", 0, 0, 0], ["Cl", "16l", 0.1472, 0.6472, 0.3472]], "relaxed_in": "r²SCAN+U+rVV10 (U = 2.3 eV on Co)", "starting_structure": "a calculated one from the Materials Project"}, "values": {"neel_temperature_K": 0.51, "mean_field_temperature_K": 0.7, "curie_weiss_temperature_K": -0.51, "model_keeps_the_order": true, "magnon_bandwidth_meV": 0.14, "fastest_magnon_speed_km_per_s": 0.095, "slowest_magnon_speed_km_per_s": 0.05, "mean_spins_with_what_they_induce_μB": {"Co": 3.0}, "chief_couplings": [{"pair": "Co–Co", "distance_Å": 6.1, "neighbours": 4, "spins": "opposed", "J_meV": -0.02}, {"pair": "Co–Co", "distance_Å": 7.08, "neighbours": 2, "spins": "opposed", "J_meV": -0.04}, {"pair": "Co–Co", "distance_Å": 9.35, "neighbours": 8, "spins": "parallel", "J_meV": 0.0}]}, "measured": ["Measured: Néel temperature 1.14 K (tetragonal, specific heat)."], "ground_state": {"method": "r²SCAN+U+rVV10", "program": "dft", "energy_above_hull_meV_per_atom": 0, "magnetic_order": "antiferromagnetic", "kind_of_order_is_decided_in_this_method": false}, "notes_on_the_results": {"notes": ["They are fitted to E = −Σ J e·e over pairs of unit vectors, so a positive J favours parallel spins. There are 4 couplings, out to 9.3 Å, which take in those of longer bonds. Of the couplings, 1 is too small to tell from none, and taken as none. The fit misses the energies by 0.01 meV per spin, where those energies span 0.17 meV per spin.", "All of one atom's couplings add up to: Co +0.18 meV. In such a sum each counts as positive where it favours this order. In the model, parallel spins lie 0.16 meV per spin above this order, with the structure held.", "In the model this order is stable against every small turn, so no spiral, canting or other order lies lower.", "The remaining notes are on the crystal's structure and ground state.", "The magnetic order is undecided, since the lowest states are too close to rank with confidence.", "The gap depends on the order: in r²SCAN+U+rVV10 and on the same k-points, another state, with a net moment of 3.0 μB per formula unit, has a gap that is 0.11 eV narrower."]}, "run_times": {"this_property": ["r²SCAN+U+rVV10 single point, 2 runs (18 atoms, 16 k-points, spin-polarised): 21 to 22 s each on 4 vCPUs (Intel Xeon).", "r²SCAN+U+rVV10 single point, 9 runs (36 atoms, spin-polarised): from 6 s (8 k-points) to 42 s (15 k-points) on 16 vCPUs, summing to 3.9 min.", "UppASD, classical Heisenberg Monte Carlo temperature scan with the model's ground state and spin waves (2 spins and 14 couplings per cell, supercells of some thousands of spins): 15 s on 16 vCPUs (AMD EPYC).", "Together these used 69 vCPU-minutes."]}}